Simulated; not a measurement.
{"formula": "AgZn3", "space_group": "P6_3/mmc", "property": "plasma frequency and Fermi velocity", "method": {"name": "r²SCAN", "program": "The DFT code and BoltzTraP2 26.3.1", "known_error": "In our tests on 28 metals, its plasma frequencies missed the measured ones by 13% in the median and were mostly too high, most of all in the magnets Fe and FeSn, at 1.7 and 2.6 times the measured."}, "notes": ["BoltzTraP2 interpolated the bands from 152 irreducible k-points. The sums over the Fermi surface are at 300 K, without spin–orbit coupling. The plasma frequency is Drude's, unscreened. All electrons are taken to have one mean free path λ, which isn't calculated. Correlations that make electrons heavier are left out."], "structure": {"cell": {"a": 5.579, "c": 4.386}, "sites": [["Ag", "2c", "1/3", "2/3", 0.25], ["Zn", "6h", 0.836, 0.672, 0.25]], "relaxed_in": "r²SCAN", "starting_structure": "a calculated one from the Alexandria database"}, "values": {"plasma_frequency_eV": 8.38, "rms_fermi_velocity_1e5_m_per_s": 13.6, "resistivity_times_mean_free_path_1e-16_ohm_m2": 10.0, "lowest_plasma_frequency_eV": 8.34, "highest_plasma_frequency_eV": 8.44, "resistivity_times_mean_free_path_along_best_axis_1e-16_ohm_m2": 9.46, "resistivity_times_mean_free_path_along_worst_axis_1e-16_ohm_m2": 10.4}, "ground_state": {"method": "r²SCAN", "program": "dft", "energy_above_hull_meV_per_atom": 8, "magnetic_order": "none"}, "notes_on_the_results": {"notes": ["The plasma frequency is 8.34 eV in the ab plane and 8.44 along c, with a root mean square of 8.38. On their own k-mesh, these sums have 0.21 states per eV and atom at the Fermi level.", "The resistivity times λ is 10.4 × 10⁻¹⁶ Ω m² in the ab plane and 9.46 along c, with a harmonic mean of 10.0."]}, "run_times": {"this_property": ["r²SCAN single point with band energies, 2 runs (8 atoms, 441 k-points): 15 s (bands at 72 k-points) and 18 s (bands at 152 k-points) on 4 vCPUs (Intel Xeon).", "r²SCAN single point with band energies (8 atoms, 441 k-points, bands at 320 k-points): 11 s on 16 vCPUs (Intel Xeon).", "BoltzTraP2, band interpolation and Boltzmann transport, 2 runs (8 atoms, 6 bands): 8 s (152 irreducible k-points) and 9 s (72 irreducible k-points) on 4 vCPUs (AMD EPYC).", "Together these used 6.3 vCPU-minutes."]}}